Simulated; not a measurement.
{"formula": "Sr3La3Zn2RuO12", "space_group": "Cm", "property": "magnetic ground state among collinear orders", "method": {"name": "r²SCAN", "program": "dft", "known_error": "On insulators without a U in our tests, it told rightly whether a magnet has a net moment or is an antiferromagnet in 124 of 135, missed measured ordered moments by 0.4 μB on average, and gave an order to 9 of 22 that really have none. Its competing phases and elements may have used one too. Put on one zero, their energies agreed within 0.13 meV per atom in nine of ten, but about one magnetic run in fifty ended in another state."}, "notes": ["The moments are spins alone, and a site's is that within a sphere whose radius is about 0.4 of its atom's shortest bond. That holds only a third to three quarters of a 4d or 5d ion's spin.", "A label such as O3 counts that element's sites, in the structure's order."], "caution": "Some of these results are doubtful; see the notes after them.", "structure": {"cell": {"a": 12.683, "b": 5.532, "c": 10.441, "beta": 127.2}, "sites": [["Sr", "2a", 0, 0, 0], ["Sr", "2a", 0.0498, 0, 0.6666], ["Sr", "2a", 0.3349, 0, 0.6617], ["La", "2a", 0.3743, 0, 0.3084], ["La", "2a", 0.6559, 0, 0.3139], ["La", "2a", 0.7253, 0, 0.0074], ["Zn", "2a", 0.0347, 0, 0.3291], ["Zn", "2a", 0.3624, 0, 0.9933], ["Ru", "2a", 0.6886, 0, 0.6606], ["O", "2a", 0.1939, 0, 0.0086], ["O", "2a", 0.2089, 0, 0.3421], ["O", "2a", 0.5385, 0, 0.6763], ["O", "2a", 0.541, 0, 0.0023], ["O", "2a", 0.8298, 0, 0.3047], ["O", "2a", 0.8376, 0, 0.6429], ["O", "4b", 0.0975, 0.257, 0.4953], ["O", "4b", 0.2731, 0.2547, 0.8226], ["O", "4b", 0.4434, 0.2484, 0.1646]], "relaxed_in": "r²SCAN", "starting_structure": "a calculated one from the Materials Project"}, "values": {"magnetic_order": "antiferromagnetic", "kind_of_order_is_decided_in_this_method": true, "net_moment_μB_per_formula_unit": 0.0, "site_moments_μB": {"Ru": [1.53, -1.53], "O3": [0.07, -0.07], "O6": [0.09, -0.09], "O7": [0.12, -0.12], "O8": [0.14, -0.14]}, "list_of_orders": [{"order": "the ground state's order (spins opposed in all of the Ru–Ru pairs at 5.53 Å, half at 6.92 Å and half at 8.76 Å)", "energy_meV_per_magnetic_atom": -8.7}, {"order": "spins opposed in none of the Ru–Ru pairs at 5.53 Å, all at 6.92 Å and all at 8.76 Å", "energy_meV_per_magnetic_atom": -1.1}, {"order": "spins opposed in none of the Ru–Ru pairs at 5.53 Å, all at 6.92 Å and none at 8.76 Å", "energy_meV_per_magnetic_atom": -0.9}, {"order": "spins opposed in none of the Ru–Ru pairs at 5.53 Å, none at 6.92 Å and all at 8.76 Å", "energy_meV_per_magnetic_atom": -0.2}, {"order": "parallel spins", "energy_meV_per_magnetic_atom": 0}]}, "ground_state": {"method": "r²SCAN", "program": "dft", "energy_above_hull_meV_per_atom": 18}, "notes_on_the_results": {"notes": ["By their coarse meshes of k-points, the list's energies can be several meV off.", "Spins are opposed in all of the Ru–Ru pairs at 5.53 Å and in half at 6.92 Å. The spins form alternating (110) layers, 4.9 Å apart.", "This is the lowest state found from six collinear starts. The list's distances and energies, per Ru, are from rougher runs with fewer k-points, on the structure relaxed from parallel spins. With the full k-points, and relaxed only where that promised a gain, this state lies 8.7 meV per Ru below parallel spins. Relaxing this order promised next to no gain, so its structure is the one to which the parallel start relaxed. The list leaves out the state without moments, which lies at +1209.", "Without a U, the gap in r²SCAN of a compound with moments on an open d shell can be several times too narrow.", "The ground state leaves out spin–orbit coupling, which is strong on Ru, and can change or remove the moments, and with them the order and any gap."]}}